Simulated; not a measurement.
{"formula": "PbS", "space_group": "Fm-3m", "property": "sound speeds, the Debye temperature, and rough estimates of the thermal conductivity", "method": {"name": "Christoffel's equation for sound, starting from the crystal as relaxed in BEEF-vdW", "program": "VASP 6.6.1", "run_in": "BEEF-vdW", "by_quantity": ["Debye temperature, longitudinal speed of sound, transverse speed of sound: BEEF-vdW, from the elastic constants"], "in_general": "The elastic constants, from strained cells in the ground state's own method, give the speeds and the Debye temperature. Cahill's model gives the conductivity of a glass, and Slack's formula a rough one for the crystal, with no scattering calculated and the anharmonicity guessed from Poisson's ratio. In our test on 51 measured crystals, with r²SCAN's elastic constants, Slack's was typically off by a factor of 2.6, either way. The ground state's own program gives the stresses. Our own scripts fit the elastic constants to them, and apply the published formulas."}, "values": {"longitudinal_sound_speed_of_a_polycrystal_in_km/s": 3.53, "shear_sound_speed_of_a_polycrystal_in_km/s": 2.02, "Debye_mean_of_the_sound_speeds_in_km/s": 2.19, "highest_sound_speed_in_any_direction_in_km/s": 4.07, "lowest_sound_speed_in_any_direction_in_km/s": 1.66, "acoustic_impedance_of_a_polycrystal_in_MRayl": 25.2, "Debye_temperature_from_the_elastic_constants_in_K": 216, "least_lattice_thermal_conductivity_at_300_K_by_Cahill's_model_in_W/(m_K)": 0.44, "lattice_thermal_conductivity_at_300_K_by_Slack's_formula_in_W/(m_K)": 10.3}, "structure": {"cell": {"a": 6.059}, "sites": [["Pb", "4a", 0, 0, 0], ["S", "4b", 0.5, 0.5, 0.5]], "relaxed_in": "BEEF-vdW", "starting_structure": "a measured one from the Crystallography Open Database"}, "notes_on_the_results": {"notes": ["Sound, from the elastic constants by VASP's BEEF-vdW: in a polycrystal 3.53 km/s lengthwise and 2.02 in shear, from a bulk modulus of 50.4 GPa, a shear modulus of 29.2 GPa and a density of 7.14 g/cm³. Its acoustic impedance is 25.2 MRayl.", "The three waves' speeds in km/s are 4.07, 1.66 and 1.66 along a. Over all directions they range from 1.66 to 4.07.", "Debye temperature: 216 K, from a mean speed of 2.19 km/s, which is over the single crystal's directions and weights the slowest waves most.", "Cahill's model gives 0.44 W/(m K) at 300 K for the conductivity that its lattice would have as a glass, which is roughly the least that it could have.", "Slack's formula gives 10 W/(m K) at 300 K, for 2 atoms in the primitive cell and a Grüneisen parameter of 1.54, which is only guessed from Poisson's ratio, 0.26. No scattering of phonons was calculated."]}, "run_times": {"this_calculation": ["The learned potential PET-OMat, finite-difference Hessian to precondition DFT's relaxation, 2 runs (2 atoms): 1 s each on 4 vCPUs (AMD EPYC).", "VASP, BEEF-vdW relaxation in a fixed cell for the elastic constants, 2 runs (2 atoms, 7×7×7 k-mesh, 1 step): 24 to 26 s each on 16 vCPUs (AMD EPYC).", "Together these used 13 vCPU-minutes."]}}